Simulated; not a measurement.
{"material": "amorphous InGaZnO₄", "defect": "La in place of In", "method": "These results are calculated by density functional theory, in the hybrid HSE06 unless a key names another functional. The film is modelled by 6 periodic cells, with no surface, which were chosen from 8 for a low energy and a wide gap. First the learned potential PET-MAD-S 1.6 quenched them from the melt at about 60 K/ps, with springs to keep hot anions from pairing. r²SCAN then aged each by keeping whichever of over 100 local disturbances lowered it, and r²SCAN+rVV10 relaxed it to zero stress. Plain r²SCAN then relaxed its atoms once more. Each site is a random In atom of a cell. The film only relaxes about the defect, and isn't melted or annealed with it, so an impurity that was there during growth may be bonded otherwise. Our plane-wave PAW DFT code relaxed each charge at fixed volume and spin, first in r²SCAN (500 eV) from distorted starts and from the neighbouring charges' structures, and then in HSE06 (450 eV) from the best of those, at the k-point (¼, ¼, ¼), with Γ too for the band edges. Spin–orbit coupling and zero-point motion are left out. Charged cells have Kumagai and Oba's correction, and vertical levels that of Gake et al., both in our own code, with the film's dielectric constants from perturbation theory in r²SCAN, at Γ in one to three of its cells.", "known_error": "In our tests, mostly on vacancies, H and main-group guests in oxides and nitrides, a site's thermodynamic level in HSE06 moved by 0.05 eV in VASP at the same structures (root mean square), by 0.2 in a cell four times as large, and by 0.2 with 60% more starts, which moved a mean of six sites by 0.1. Most hardly moved, and a few by 1 eV or more. Those starts moved HSE06's vertical levels by 0.4 eV, and formation energies in both HSE06 and r²SCAN by 0.2, apart from two sites in Si₃N₄. Where we compared them, HSE06's gaps of such cells lay from about 1.5 eV under measured ones (SiO₂ and AlN) to about 1 over (Nb₂O₅), so whether a level near an edge is in a real film's gap isn't settled.", "check_against_measurements": "In HSE06, eleven vertical levels in amorphous oxides were 0.9 eV from measured absorption, photoemission and detrapping energies (root mean square), which misses our bar of 0.6, though an absorption also has the attraction that these leave out. The error in a change was 1.2 eV, against 2.1 for predicting none. HSE06's thermodynamic levels in two silicate glasses failed against redox potentials in melts: under 80% of pairs were in order, and changes were worse than predicting none. A melt compensates each charge and these cells don't, and the errors follow the defect's charge, by about 1 eV for each unit.", "definitions": "A level is the Fermi level at which two relaxed charges are equal in energy, whatever barrier lies between them. A vertical level keeps the atoms of its first charge, and has no attraction between electron and hole. Each method's edges are its own highest filled and lowest empty levels of the same cell with nothing added. They can be tail states, and they and the film's own traps can lie on the miscoordinated atoms that a fast quench leaves. U is the level at which a charge gains an electron less that at which it loses one. It is given only at sites where every carrier is on or beside the defect, and the spin on the La changes in both steps with no bond between anions made or broken, so its mean needn't be the difference of the mean levels. A carrier counts as spread if under about half of it lies in a sphere of 15 atoms' volume. So small a cell can't hold a shallow, hydrogen-like state. A state with no unpaired electron is spin-restricted. Each method has its own state of each charge, which is the lowest that it found, except that one with a spread carrier has to be 0.7 eV lower to count, and one with a carrier trapped elsewhere 0.5 eV. Charges that weren't tried can be lower, as the film itself can trap further carriers. A bond is any contact within 0.45 Å of the covalent radii's sum that no third atom bridges at over 80°. Formation energies have the Fermi level at the method's own valence edge, and exchange atoms with double hcp La and tetragonal In. They leave out what the glass itself gained, where undoing the defect shows a gain. If the La held all the change, its formal valence would be the charge plus 3.", "charges_tried": ["+1", "0", "−1"], "sites": 6, "levels": [{"charges": "+1/0", "above_valence_edge_in_hse06_ev": {"mean": 0.57, "standard_deviation": 0.18, "sites": 6}, "below_conduction_edge_in_hse06_ev": {"mean": 2.12, "standard_deviation": 0.25, "sites": 6}, "above_valence_edge_by_site_in_hse06_ev": [0.22, 0.54, 0.65, 0.61, 0.74, 0.62], "above_valence_edge_where_all_carriers_are_on_or_beside_the_defect_in_hse06_ev": {"mean": 0.48, "standard_deviation": 0.23, "sites": 3}, "above_valence_edge_in_r2scan_ev": {"mean": -0.05, "standard_deviation": 0.12, "sites": 5}, "notes_on_hse06": ["At 3 of the 6 sites the spin changes on the atoms beside the La, and hardly on the La itself.", "At 3 of the 6 sites a carrier lies mainly on the film's atoms beyond the defect's first neighbours at charge +1, in a trap that the film has anyway or that the defect made."]}, {"charges": "0/−1", "above_valence_edge_in_hse06_ev": null, "below_conduction_edge_in_hse06_ev": null, "above_valence_edge_by_site_in_hse06_ev": [null, null, null, null, null, null], "notes_on_hse06": ["At all 6 sites there is no value, as a carrier is spread over the cell at charge −1."]}], "vertical_levels": [{"from_charge": "+1", "to_charge": "0", "above_valence_edge_in_hse06_ev": {"mean": 1.87, "standard_deviation": 0.35, "sites": 3}, "below_conduction_edge_in_hse06_ev": {"mean": 0.9, "standard_deviation": 0.35, "sites": 3}, "above_valence_edge_by_site_in_hse06_ev": [1.47, null, null, 2.06, null, 2.09], "notes_on_hse06": ["At 3 of the 6 sites there is no value, as a carrier lay away from the defect, the orbital nearest the gap wasn't the defect's, the changed state wasn't found on it, or a calculation failed. The mean leaves such sites out."]}], "states_in_hse06": [{"charge": "+1", "sites_by_where_its_carriers_lie": {"on or beside the defect": 3, "some trapped elsewhere in the film": 3}, "sites_where_it_is_the_lowest_of_the_charges_tried_somewhere_in_the_gap": 6, "sites_by_unpaired_electrons": {"1": 6}, "sites_by_element_with_most_spin": {"O": 6}, "the_guests_spin_and_bonds_are_of": "the 3 of these sites with no carrier elsewhere", "spin_on_the_added_La_where_the_state_has_unpaired_electrons": {"mean": -0.01, "standard_deviation": 0.0, "sites": 3}, "bonds_of_the_added_La": {"O": {"mean_number": 7.3, "mean_length_angstrom": 2.55}}, "formation_energy_in_r2scan_ev": {"mean": -4.6, "standard_deviation": 0.34, "sites": 5}}, {"charge": "0", "sites_where_it_is_the_lowest_of_the_charges_tried_somewhere_in_the_gap": 6, "sites_by_unpaired_electrons": {"0": 6}, "bonds_of_the_added_La": {"O": {"mean_number": 6.8, "mean_length_angstrom": 2.51}}, "formation_energy_in_r2scan_ev": {"mean": -4.76, "standard_deviation": 0.42, "sites": 6}}, {"charge": "−1", "sites_by_where_its_carriers_lie": {"some spread over the cell": 6}, "sites_where_it_is_the_lowest_of_the_charges_tried_somewhere_in_the_gap": 0}], "film": {"cells": 6, "atoms_in_a_cell": {"Ga": 15, "In": 15, "O": 60, "Zn": 15}, "atoms_of_all_its_cells_by_number_of_bonds_in_r2scan": {"Ga": {"4": 48, "5": 37, "6": 5}, "In": {"5": 43, "6": 47}, "O": {"2": 1, "3": 147, "4": 210, "5": 2}, "Zn": {"3": 1, "4": 60, "5": 28, "6": 1}}, "density_in_r2scan_rvv10_g_per_cm3": 6.09, "static_dielectric_constant_in_r2scan": 12.78, "electronic_dielectric_constant_in_r2scan": 4.14, "gap_in_hse06_ev": 2.69, "gap_in_r2scan_ev": 1.5, "cells_found_to_trap_one_hole_stably_with_nothing_added_in_hse06": "6 of 6", "level_of_that_hole_above_valence_edge_in_hse06_ev": {"mean": 0.62, "standard_deviation": 0.11, "sites": 6}, "cells_found_to_trap_one_electron_stably_with_nothing_added_in_hse06": "0 of 6"}, "run_times": ["a batch of r²SCAN relaxations in our DFT code, 70 runs (105 atoms): 16 to 805 s each on 16 vCPUs (AMD EPYC).", "a batch of r²SCAN single points in our DFT code, 6 runs (105 atoms): 10 to 14 s each on 16 vCPUs (AMD EPYC).", "a batch of HSE06 relaxations in our DFT code, 31 runs (105 atoms): 76 to 2,437 s each on 16 vCPUs (AMD EPYC).", "a batch of HSE06 single points in our DFT code, 9 runs (105 atoms): 35 to 126 s each on 16 vCPUs (AMD EPYC)."]}